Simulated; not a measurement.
{"formula": "Ru2SnSi", "space_group": "P4/mmm", "property": "Mössbauer parameters", "of": {"nucleus": "119Sn"}, "method": {"name": "r²SCAN", "program": "dft", "known_error": "In our tests its isomer shifts missed 27 measured ones by 0.12 mm/s on average, and its splittings were typically a quarter off, and too large for tin(II)."}, "notes": ["The parameters are for atoms at rest. Velocities are for the γ ray of 23.87 keV. The splitting has the sign of eQVzz, for the excited level's tabulated quadrupole moment Q of −132 mb (Stone, IAEA, INDC(NDS)-0833, 2021).", "The isomer shift is against CaSnO₃ or SnO₂, from the density at the nucleus by a straight line that is fitted to the measured shifts of 27 sites. How well it ranks similar crystals hasn't been tested.", "Spin–orbit coupling is left out, which can move the gradients at and beside Sn. In our tests it moved some heavy elements' by next to nothing, and Bi's in Bi₂Se₃ by over half."], "values": {"sites": {"Sn": {"isomer_shift_mm_per_s": 1.46, "quadrupole_splitting_mm_per_s": 0.45, "Vzz_1e21_V_per_m2": -5.37, "asymmetry": 0, "Vzz_axis": "along c"}}}, "structure": {"cell": {"a": 3.003, "c": 6.414}, "sites": [["Ru", "2g", 0, 0, 0.2824], ["Sn", "1c", 0.5, 0.5, 0], ["Si", "1d", 0.5, 0.5, 0.5]], "relaxed_in": "r²SCAN", "starting_structure": "a calculated one from the Alexandria database"}, "ground_state": {"method": "r²SCAN", "program": "dft", "energy_above_hull_meV_per_atom": 102, "magnetic_order": "none"}, "notes_on_the_results": {"notes": ["By Löwdin's projections, Sn's valence shell holds 1.21 s and 2.60 p electrons, of which the p orbital along the axis of Vzz holds 0.91 electrons, and the two across it 0.85 each on average. These counts move charge from anions to cations, so they compare only between sites with like neighbours, and to about 0.03 electron. In our tests an imbalance of under 0.2 electron followed the gradient poorly. In a few test crystals an s electron was worth about +3.6 mm/s of shift, and a p electron −0.4."]}, "run_times": {"this_property": ["r²SCAN single point with electric field gradients (4 atoms, 17,496 k-points): 16 s on 16 vCPUs (Intel Xeon).", "r²SCAN single point with electric field gradients (4 atoms, 6,498 k-points): 27 s on 4 vCPUs (Intel Xeon).", "r²SCAN single point (4 atoms, 3,584 k-points): 23 s on 4 vCPUs (Intel Xeon).", "Together these used 7.6 vCPU-minutes."]}}